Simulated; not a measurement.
{"formula": "ScPd4In", "space_group": "C2/m", "property": "Bader charges", "method": {"name": "r²SCAN, with Bader's analysis of the density", "program": "our DFT code", "known_error": "In our tests on over 100 crystals, our DFT code's and VASP's mean charges of an element differed by 0.01 e in the median, and by about 0.3 e at most, in perchlorates, where our DFT code's match a calculation with all the electrons."}, "notes": ["A Bader charge is not an oxidation state: in a salt it's usually smaller, and in an alloy it also counts how the atoms share the space.", "Our own script averages the atoms' charges, and gives any maximum of the density on a bond between two like atoms of a non-metal or metalloid to those atoms.", "Electrons between the atoms, as in an electride, count as an atom's unless the density has a maximum there."], "values": {"mean_charges_e": {"Sc": 1.64, "Pd": -0.55, "In": 0.55}, "mean_basin_volumes_Å3": {"Sc": 10.1, "Pd": 18.1, "In": 16.1}}, "structure": {"cell": {"a": 9.417, "b": 3.715, "c": 6.013, "beta": 110.37}, "sites": [["Sc", "2a", 0, 0, 0], ["Pd", "4i", 0.335, 0, 0.1678], ["Pd", "4i", 0.339, 0, 0.6739], ["In", "2c", 0, 0, 0.5]], "relaxed_in": "r²SCAN", "starting_structure": "a calculated one from the Alexandria database"}, "ground_state": {"method": "r²SCAN", "program": "our DFT code", "energy_above_hull_meV_per_atom": 68, "magnetic_order": "none"}, "run_times": {"this_property": ["Our DFT code, r²SCAN single point with Bader charges (6 atoms, 972 k-points): 64 s on 4 vCPUs (Intel Xeon)."]}}